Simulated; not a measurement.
{"formula": "LaAg", "space_group": "Pnma", "property": "optical response and colour of a metal", "method": {"name": "r²SCAN", "program": "dft", "known_error": "In our tests on 21 metals, its reflectance near 633 nm missed the measured one by 4 percentage points in the median, but by 19 to 28 in copper, TiN and AuAl₂, and in an earlier test by 38 in VN."}, "notes": ["The spectrum is that of independent particles, without local fields or spin–orbit coupling. The free electrons' damping isn't calculated, but taken as 0.1 eV. The transitions between bands are smeared by 0.1 eV, and their lifetimes, which would smooth peaks and dips, are left out.", "A reflectance is a flat surface's at normal incidence, and the colour is that of its mirror reflection in daylight. They and ε are means over polarisations. The film is free-standing and has that mean ε, and the sunlight is AM1.5G. The sphere is far smaller than the wavelength, and a value for a range is a mean over photon energy. The dip is the lowest clear local minimum from 390 to 750 nm, and its place is only rough.", "r²SCAN puts the filled d bands of Ag too high, so any transitions from them begin too low, in a true metal by some tenths of an eV. r²SCAN misplaces the f levels of La, so the transitions from or to them are unreliable.", "The lowest plasmon is taken as the first energy at which ε₁ rises through zero with an ε₂ under 2, or under 5 if that zero is sharp. The strongest peak of energy loss can lie far higher."], "structure": {"cell": {"a": 7.761, "b": 4.964, "c": 5.952}, "sites": [["La", "4c", 0.1807, 0.25, 0.1313], ["Ag", "4c", 0.0373, 0.25, 0.631]], "relaxed_in": "r²SCAN", "starting_structure": "a calculated one from the Open Quantum Materials Database"}, "values": {"unscreened_plasma_energy_of_free_electrons_eV": 2.48, "least_unscreened_plasma_energy_over_polarisations_eV": 2.24, "polarisation_of_plasmon_and_onset": "along a", "lowest_plasmon_eV": 4.99, "interband_onset_eV": null, "width_of_clear_window_above_plasmon_eV": 0.0, "reflectance_percent": {"450 nm": 46, "550 nm": 54, "633 nm": 63, "650 nm": 64}, "permittivity_at_633_nm": {"ε1": -8.2, "ε2": 12}, "dip_in_reflectance": {"wavelength_nm": 400, "reflectance_percent": 41}, "interband_ε2": {"0.5 eV": 74, "0.75 eV": 57, "1 eV": 43, "1.25 eV": 35, "1.5 eV": 23, "2 eV": 11, "3 eV": 6.7, "5 eV": 3.5}, "plasmonic_quality_−ε1/ε2_at_633_nm": 0.71, "colour_CIELAB": {"L*": 79, "a*": 3, "b*": 8, "C*": 9}, "sunlight_absorbed_by_an_opaque_piece_percent": 38, "daylight_through_a_10_nm_film_percent": 38, "width_of_hyperbolic_range_eV": 0.0, "absorption_of_a_small_sphere_in_water_um2_per_um3": {"400 to 700 nm": 27, "700 to 1350 nm": 5.1}, "mean_interband_ε2_from_800_to_2500_nm": 45}, "ground_state": {"method": "r²SCAN", "program": "dft", "energy_above_hull_meV_per_atom": 0, "magnetic_order": "none"}, "notes_on_the_results": {"notes": ["The free electrons' plasma energy is 2.48 eV (2.7 along a, 2.2 along b and 2.5 along c). The plasmon is given for light polarised along a, where the crystal conducts best. That polarisation's ε₁ first rises through zero at 0.50 eV, but with an ε₂ of 76 that is too damped to count as a plasmon. The lowest zero that is sharp, or has little loss, is the plasmon at 4.99 eV. By axis, the lowest plasmons are: 4.99 eV (a zero at 0.50 eV is too damped) along a, none under 8 eV (a zero at 2.73 eV is too damped) along b and none under 8 eV (a zero at 4.94 eV is too damped) along c.", "Up to 8 eV, the mean ε₂ of the transitions between bands has local peaks of 9.0 at 3.4 eV and 5.2 at 5.9 eV. For light polarised along a, the ε₂ of the transitions between bands is already over 1 at 0.3 eV, the lowest energy that is looked at, so no onset is given. It is over 1 at the plasmon, so no clear window, in which it would stay under 1, opens there.", "At 633 nm, by axis, ε is −9.4 + 10i along a, −5.4 + 11i along b and −9.8 + 13i along c. Depending on the polarisation, it reflects 66% along a, 56% along b and 65% along c, a contrast of 10 points.", "Between 0.5 and 5 eV, a small sphere of it in water absorbs with its most prominent peak at 4.12 eV, where its cross-section for each volume is 90 μm² per μm³ and ε is −1.9 + 3.5i for the polarisation that absorbs most. The sphere's plasmon needs ε₁ near −3.5 and a small ε₂.", "From 2.73 eV to 3.56 eV, ε₁ is negative for one polarisation and positive for another, and that is the widest of several such stretches. But to count as hyperbolic it has to be larger in size than ε₂ in both, and no such range is 0.05 eV wide. Within that stretch it comes nearest at 3.17 eV, where ε is −0.79 + 7.7i along a, 4.1 + 7.2i along b and −4.2 + 7.5i along c."]}, "run_times": {"this_property": ["r²SCAN single point with independent-particle optics (8 atoms, 240 k-points, 120-point k-mesh for the optics, 173 bands, k·p interpolation between the k-points): 1.8 min on 4 vCPUs (AMD EPYC)."]}}